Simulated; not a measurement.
{"material": "amorphous SiO₂/largely crystalline HfO₂ with an oxide layer of 75% Ti and 25% Tc", "family": "dipole layers between amorphous silica and largely crystalline hafnia", "design": {"dopant": "Tc", "codopant": "Ti", "share": 75}, "added_cations_1e14_per_cm2": {"Tc": 1.81, "Ti": 5.44}, "method": "Learned potentials made this structure. NEP89 quenched the two films, and PET-MAD relaxed them, and then, with every mass set to 25 u, melted the middle of the stack at 5000 K, held it at 3200 K for 4.5 ps, cooled it to 1400 K in 9 ps and then to 100 K, and relaxed it. r²SCAN at 500 eV (PAW, Γ point, dipole correction) then relaxed it for up to 12 steps, towards 0.12 eV/Å. Atoms tagged 0 stayed where the potentials put them, and those tagged 2 moved as one body. The undoped stacks' and crystalline oxides' values were calculated beforehand in the DFT code, with the same PAW files. A threshold shift is the vacuum step of a blank, which is the same stack with a layer of HfO₂, less this stack's. In trials with Tc alone, no chain of bonds joined the silica to the hafnia in 8 of 11 cells. The shift of such a cell is that of two separate faces with the oxide between them, and not of a bonded gate stack.", "check_against_measurements": "This method missed its check: for six elements, differences between mean shifts were 0.32 V off, where 0.25 was allowed and predicting no change gives 0.44. That supports a large change's direction, and not its size. The other quantities are unchecked. No measured shift was compared for Tc. Measured with Ti alone, in other stacks: about +0.25 V for 1 nm of its oxide (Maeng et al., Applied Physics Letters 96, 082905, 2010).", "limits": "There is no silicon channel, gate metal or fixed charge, and the layer was put at the interface by hand. The potentials have no explicit long-range electrostatics. PET-MAD's energies favour large dipoles more than r²SCAN's do, so it probably exaggerates differences between layers. The slab's free faces can set its gap. The melt's height is fixed by an assumed volume for each oxide, which the added thickness mostly repeats.", "note": "This is one small glass. Its step scatters from glass to glass by 0.6 to 1.2 V, depending on the layer, so only the mean of many is a prediction. A state's shares are as the DFT code divides it among the atoms, and another division would give other shares.", "zero_of_the_shifts": "The blank only adds HfO₂ to HfO₂, which should shift nothing, yet its vacuum step lies 0.26 ± 0.05 V from that of the stack with no layer, for an unknown cause. So the zero of these shifts is unsure by about that much, and those from the blank were mostly more negative than the measured ones.", "threshold_shift_of_all_cells_V": {"mean": -0.349, "standard_error": 0.079, "cells": 114, "mean_from_the_stack_with_no_layer": -0.101}, "r2SCAN": {"vacuum_step_hafnia_less_silica_eV": -0.874, "slab_gap_eV": 1.238, "highest_filled_state_shares": {"O": 0.95, "Si": 0.0, "Hf": 0.05, "Ti": 0.0, "Tc": 0.0}, "lowest_empty_state_shares": {"O": 0.5, "Si": 0.0, "Hf": 0.03, "Ti": 0.0, "Tc": 0.47}, "threshold_shift_V": -0.951, "largest_force_left_eV_per_angstrom": 0.118, "dopants": {"Tc": {"effective_coordination_number": 3.88, "oxygen_bond_angstrom": 1.719, "share_of_its_oxygens_on_Si": 0.0, "share_of_its_oxygens_on_Hf": 0.62}, "Ti": {"effective_coordination_number": 4.44, "oxygen_bond_angstrom": 1.875, "share_of_its_oxygens_on_Si": 0.27, "share_of_its_oxygens_on_Hf": 0.68}}, "Si_O_Si_bridges": 45, "oxygens_on_one_Si": 6, "O_O_bonds": 0}, "structure_from_the_learned_potentials": {"cell_angstrom": [10.5, 10.5, 30.0], "elements": "O Si O O O O O O Si Si O O O Si O O O Si O O Si O O O Si Si O Si Si Si Si O O O O O O Si Si O Si O Si O O O O O Si Si O O O Si O O O Si O O Si O Si O O Si Si O O O O O Hf O O O Hf O O O O O O O O O Hf O Hf O O O O O O O Hf O O O O O Hf O Hf O O O Hf O Hf Hf Hf O O O Hf O Hf Hf O O O Hf Hf O Hf O Hf O O Hf O O O Hf O Hf Hf Hf O Hf O O Ti O Ti O O O O O Ti O O O Ti O O Ti O Tc O Tc Ti O O O O O O", "tags": "110000110001111101010001101100011000100010010101110001001001010101101000212111222211222212122122111221111212222212121111211221222122111112122111111111111111111111111111111", "positions_angstrom": [[9.727, 4.143, 12.246], [0.701, 1.286, 9.485], [7.84, 9.416, 5.834], [8.157, 5.403, 7.623], [1.144, 0.239, 6.08], [3.814, 4.537, 5.821], [6.575, 8.812, 10.558], [6.934, 0.86, 9.764], [5.002, 1.686, 6.356], [2.759, 5.348, 6.784], [5.724, 2.92, 5.61], [2.841, 4.54, 14.466], [4.547, 10.415, 10.118], [4.328, 10.446, 11.74], [7.104, 4.463, 11.704], [2.473, 7.876, 14.668], [7.448, 3.324, 9.132], [8.603, 5.055, 11.497], [1.737, 1.59, 8.203], [3.265, 1.015, 12.308], [8.158, 5.497, 5.996], [0.932, 2.723, 5.882], [3.029, 6.828, 6.202], [9.151, 5.067, 9.97], [9.371, 8.021, 11.801], [9.995, 9.21, 8.886], [9.778, 8.503, 10.315], [0.58, 3.372, 11.751], [6.322, 9.556, 6.4], [4.019, 7.942, 6.818], [8.679, 4.283, 8.673], [5.235, 5.542, 10.187], [8.571, 6.613, 11.901], [1.177, 5.092, 6.682], [6.14, 9.698, 8.018], [0.122, 8.522, 5.838], [0.861, 2.116, 12.73], [4.744, 5.787, 8.68], [5.435, 4.437, 6.065], [9.903, 0.354, 8.936], [5.567, 4.274, 11.192], [5.652, 0.36, 5.74], [0.051, 3.935, 6.46], [4.537, 4.138, 12.42], [9.838, 3.474, 7.855], [5.32, 2.898, 10.365], [8.956, 8.503, 7.874], [1.299, 0.403, 10.749], [1.636, 0.748, 12.338], [6.273, 2.241, 9.237], [4.578, 7.365, 8.254], [5.369, 8.294, 5.986], [9.338, 4.465, 5.506], [6.738, 9.108, 12.171], [8.583, 6.984, 5.595], [2.973, 9.179, 6.727], [0.381, 2.724, 10.242], [1.333, 9.26, 6.684], [5.412, 1.902, 7.901], [1.876, 4.345, 11.922], [9.041, 8.372, 6.252], [3.687, 8.991, 12.13], [1.845, 1.586, 6.583], [8.34, 9.138, 12.447], [5.596, 4.886, 7.627], [3.121, 4.804, 12.878], [6.044, 10.01, 9.579], [3.397, 1.702, 6.173], [0.73, 2.276, 16.323], [3.217, 5.222, 8.366], [0.969, 8.95, 8.241], [6.674, 5.241, 5.366], [6.452, 7.833, 24.208], [4.796, 6.478, 15.592], [10.408, 6.094, 24.581], [9.268, 6.158, 21.123], [4.908, 0.853, 20.451], [9.416, 2.516, 20.737], [2.35, 9.59, 24.628], [5.155, 9.582, 24.577], [2.669, 4.335, 22.804], [10.449, 4.346, 22.618], [3.953, 9.629, 21.033], [6.574, 1.853, 20.604], [2.351, 6.085, 24.622], [7.925, 0.836, 22.817], [6.451, 0.834, 24.204], [7.597, 9.587, 24.634], [9.89, 4.597, 20.12], [10.456, 0.837, 22.621], [2.681, 6.339, 16.945], [10.401, 2.598, 24.572], [2.675, 0.835, 22.813], [2.375, 9.7, 16.997], [5.206, 7.827, 22.619], [7.927, 7.84, 22.823], [3.642, 8.147, 16.511], [8.829, 0.656, 18.844], [6.096, 8.048, 13.254], [5.198, 4.332, 22.611], [2.345, 2.59, 24.623], [7.688, 4.317, 19.821], [2.724, 3.182, 19.442], [9.242, 9.496, 20.868], [2.343, 1.129, 17.206], [10.457, 7.851, 22.628], [8.37, 8.41, 18.113], [7.921, 4.341, 22.811], [3.789, 6.084, 23.094], [7.592, 2.587, 24.623], [9.039, 6.09, 23.107], [1.201, 4.339, 24.201], [10.281, 0.697, 20.289], [5.204, 0.829, 22.616], [5.314, 4.086, 16.33], [5.154, 6.078, 24.573], [5.032, 8.037, 20.457], [7.38, 10.037, 15.782], [8.645, 7.704, 20.045], [7.122, 10.01, 17.816], [5.15, 2.585, 24.57], [8.094, 5.107, 16.746], [5.587, 8.796, 17.087], [1.207, 7.84, 24.211], [1.202, 0.839, 24.206], [4.281, 6.181, 20.82], [3.79, 9.586, 23.1], [7.597, 6.083, 24.632], [9.035, 2.59, 23.098], [6.807, 7.084, 20.384], [10.407, 9.598, 24.592], [3.785, 2.586, 23.093], [3.632, 2.377, 21.024], [1.435, 7.113, 20.332], [6.062, 9.725, 19.571], [9.192, 6.906, 16.845], [4.848, 3.648, 19.091], [6.447, 4.334, 24.199], [7.776, 2.389, 19.235], [9.043, 9.59, 23.112], [2.676, 7.838, 22.816], [5.819, 5.045, 20.066], [1.289, 1.674, 19.044], [5.83, 6.006, 18.27], [0.835, 8.529, 14.2], [3.429, 6.376, 12.671], [6.361, 8.699, 15.282], [9.54, 6.208, 18.765], [9.544, 3.366, 18.195], [6.53, 1.622, 17.76], [7.382, 7.233, 15.843], [0.624, 7.96, 17.957], [3.474, 4.998, 16.114], [3.849, 1.294, 18.649], [5.846, 10.483, 12.4], [1.185, 10.211, 13.49], [4.888, 2.528, 17.29], [0.203, 7.809, 12.677], [10.178, 8.019, 15.475], [6.366, 5.692, 16.604], [3.54, 8.083, 18.812], [9.96, 3.503, 16.465], [1.318, 4.436, 19.878], [1.773, 8.258, 19.166], [4.06, 7.868, 13.448], [3.996, 1.518, 16.13], [0.103, 5.064, 16.101], [2.966, 3.497, 17.38], [8.792, 2.944, 15.421], [1.352, 9.769, 19.913], [4.543, 9.093, 14.899]]}, "structure_after_r2SCAN": {"cell_angstrom": [10.5, 10.5, 30.0], "elements": "O Si O O O O O O Si Si O O O Si O O O Si O O Si O O O Si Si O Si Si Si Si O O O O O O Si Si O Si O Si O O O O O Si Si O O O Si O O O Si O O Si O Si O O Si Si O O O O O Hf O O O Hf O O O O O O O O O Hf O Hf O O O O O O O Hf O O O O O Hf O Hf O O O Hf O Hf Hf Hf O O O Hf O Hf Hf O O O Hf Hf O Hf O Hf O O Hf O O O Hf O Hf Hf Hf O Hf O O Ti O Ti O O O O O Ti O O O Ti O O Ti O Tc O Tc Ti O O O O O O", "tags": "110000110001111101010001101100011000100010010101110001001001010101101000212111222211222212122122111221111212222212121111211221222122111112122111111111111111111111111111111", "positions_angstrom": [[9.742, 4.16, 12.238], [0.694, 1.29, 9.469], [7.84, 9.416, 5.834], [8.157, 5.403, 7.623], [1.144, 0.239, 6.08], [3.814, 4.537, 5.821], [6.599, 8.817, 10.51], [6.96, 0.87, 9.752], [5.002, 1.686, 6.356], [2.759, 5.348, 6.784], [5.724, 2.92, 5.61], [2.716, 4.627, 14.296], [4.568, 10.452, 10.088], [4.346, 10.469, 11.707], [7.107, 4.466, 11.717], [2.465, 7.872, 14.552], [7.448, 3.324, 9.132], [8.604, 5.061, 11.5], [1.737, 1.59, 8.203], [3.309, 1.061, 12.275], [8.158, 5.497, 5.996], [0.932, 2.723, 5.882], [3.029, 6.828, 6.202], [9.136, 5.077, 9.97], [9.375, 8.022, 11.784], [9.995, 9.21, 8.886], [9.76, 8.494, 10.298], [0.578, 3.395, 11.689], [6.322, 9.556, 6.4], [4.019, 7.942, 6.818], [8.679, 4.283, 8.673], [5.259, 5.542, 10.177], [8.582, 6.614, 11.922], [1.177, 5.092, 6.682], [6.14, 9.698, 8.018], [0.122, 8.522, 5.838], [0.918, 2.181, 12.699], [4.744, 5.787, 8.68], [5.435, 4.437, 6.065], [9.903, 0.354, 8.936], [5.577, 4.276, 11.179], [5.652, 0.36, 5.74], [0.051, 3.935, 6.46], [4.52, 4.173, 12.39], [9.838, 3.474, 7.855], [5.329, 2.893, 10.368], [8.956, 8.503, 7.874], [1.324, 0.432, 10.732], [1.682, 0.81, 12.3], [6.277, 2.242, 9.231], [4.578, 7.365, 8.254], [5.369, 8.294, 5.986], [9.338, 4.465, 5.506], [6.752, 9.115, 12.11], [8.583, 6.984, 5.595], [2.973, 9.179, 6.727], [0.324, 2.716, 10.213], [1.333, 9.26, 6.684], [5.412, 1.902, 7.901], [1.874, 4.376, 11.742], [9.041, 8.372, 6.252], [3.682, 9.022, 12.055], [1.845, 1.586, 6.583], [8.345, 9.139, 12.427], [5.596, 4.886, 7.627], [3.08, 4.858, 12.727], [6.059, 10.031, 9.562], [3.397, 1.702, 6.173], [0.68, 2.365, 16.026], [3.217, 5.222, 8.366], [0.969, 8.95, 8.241], [6.674, 5.241, 5.366], [6.4, 8.003, 23.922], [4.735, 6.569, 15.298], [10.357, 6.265, 24.295], [9.23, 6.306, 20.846], [4.873, 1.012, 20.186], [9.369, 2.672, 20.456], [2.298, 9.761, 24.342], [5.103, 9.752, 24.292], [2.617, 4.505, 22.518], [10.398, 4.516, 22.332], [3.906, 9.796, 20.751], [6.534, 2.033, 20.337], [2.299, 6.255, 24.336], [7.873, 1.006, 22.531], [6.399, 1.004, 23.918], [7.545, 9.757, 24.348], [9.855, 4.737, 19.871], [10.404, 1.008, 22.335], [2.714, 6.411, 16.832], [10.349, 2.768, 24.286], [2.623, 1.006, 22.527], [2.343, 9.782, 16.801], [5.154, 7.998, 22.334], [7.876, 8.01, 22.538], [3.634, 8.217, 16.361], [8.78, 0.8, 18.582], [6.073, 8.045, 13.143], [5.146, 4.502, 22.326], [2.293, 2.76, 24.337], [7.654, 4.481, 19.516], [2.675, 3.309, 19.155], [9.177, 9.66, 20.594], [2.302, 1.217, 16.939], [10.406, 8.022, 22.342], [8.356, 8.532, 17.865], [7.87, 4.512, 22.525], [3.737, 6.255, 22.809], [7.54, 2.757, 24.337], [8.988, 6.26, 22.822], [1.149, 4.509, 23.915], [10.228, 0.846, 20.037], [5.152, 0.999, 22.331], [5.247, 4.173, 16.042], [5.102, 6.248, 24.287], [5.012, 8.204, 20.208], [7.355, 10.164, 15.587], [8.614, 7.845, 19.79], [7.136, 10.161, 17.611], [5.098, 2.756, 24.284], [8.05, 5.172, 16.453], [5.585, 8.884, 16.911], [1.155, 8.01, 23.925], [1.15, 1.009, 23.92], [4.256, 6.343, 20.522], [3.739, 9.756, 22.814], [7.545, 6.254, 24.346], [8.983, 2.761, 22.812], [6.769, 7.211, 20.063], [10.355, 9.768, 24.306], [3.734, 2.756, 22.808], [3.594, 2.54, 20.736], [1.436, 7.236, 20.134], [6.058, 9.884, 19.348], [9.121, 6.99, 16.618], [4.809, 3.792, 18.785], [6.395, 4.505, 23.914], [7.723, 2.552, 18.969], [8.992, 9.761, 22.826], [2.624, 8.008, 22.53], [5.777, 5.198, 19.768], [1.255, 1.773, 18.763], [5.794, 6.108, 17.931], [0.864, 8.588, 14.105], [3.39, 6.419, 12.488], [6.318, 8.825, 15.129], [9.515, 6.316, 18.498], [9.514, 3.462, 17.888], [6.498, 1.746, 17.5], [7.338, 7.331, 15.608], [0.593, 8.112, 17.794], [3.429, 5.078, 15.911], [3.813, 1.42, 18.376], [5.869, 10.49, 12.357], [1.233, 10.281, 13.457], [4.854, 2.61, 17.018], [0.246, 7.84, 12.596], [10.156, 8.126, 15.34], [6.323, 5.762, 16.282], [3.508, 8.241, 18.607], [9.911, 3.576, 16.166], [1.274, 4.558, 19.588], [1.737, 8.409, 18.994], [4.059, 7.857, 13.344], [3.957, 1.591, 15.867], [0.04, 5.137, 15.786], [2.912, 3.567, 17.097], [8.74, 3.009, 15.126], [1.299, 9.902, 19.769], [4.495, 9.176, 14.737]]}, "run_times": ["melt and quench of 2 cells with the learned potential PET-MAD, 64 runs (171 atoms): 2,274 to 5,690 s each on 4 vCPUs (AMD EPYC, Intel Xeon).", "r²SCAN relaxation, 128 runs (171 atoms): 137 to 883 s each on 16 vCPUs (AMD EPYC, Intel Xeon).", "HSE06 single point, 3 runs (171 atoms): 1,009 to 1,162 s each on 16 vCPUs (AMD EPYC)."]}